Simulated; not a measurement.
{"formula": "LaFe4Si", "space_group": "Cmmm", "property": "magnetic ground state among collinear orders", "method": {"name": "r²SCAN", "program": "dft", "known_error": "On metals of V to Ni other than oxides and halides in our tests, it told rightly whether a magnet has a net moment or is an antiferromagnet in 82 of 96, made strong magnets' net moments 14% too large on average, and gave moments to 13 of 22 that have no magnetic order. Its competing phases and elements may have used any of our builds. Put on one zero, their energies agreed within 0.13 meV per atom in nine of ten, but about one magnetic run in fifty ended in another state."}, "notes": ["The moments are spins alone, and a site's is that within a sphere whose radius is about 0.4 of its atom's shortest bond.", "A label such as Fe1 counts that element's sites, in the structure's order.", "r²SCAN puts the magnetic metals Cr, Fe and Co too low in energy beside many of their compounds, so one that has been made can seem unstable, most of all where that element is among its competing phases.", "Plain r²SCAN's moments in the antiferromagnetic metals that we tested were about right where the measured ones are large, but 1 to 2 μB too high where those are about 2 μB or less. Plain r²SCAN also gives moments, small or large, to many metals that have no magnetic order."], "caution": "Some of these results are doubtful; see the notes after them.", "values": {"magnetic_order": "antiferromagnetic", "kind_of_order_is_decided_in_this_method": true, "net_moment_μB_per_formula_unit": 0.0, "site_moments_μB": {"Fe1": [2.62, -2.62], "Fe2": [2.64, -2.64]}, "list_of_orders": [{"order": "the ground state's order (spins opposed in none of the Fe1–Fe2 pairs at 2.47 Å, none of the Fe1–Fe1 pairs at 2.59 Å, none of the Fe2–Fe2 pairs at 2.98 Å and all at 3.03 Å)", "energy_meV_per_magnetic_atom": -12.1}, {"order": "parallel spins", "energy_meV_per_magnetic_atom": 0}, {"order": "spins opposed in half of the Fe1–Fe2 pairs at 2.47 Å, none of the Fe1–Fe1 pairs at 2.59 Å, none of the Fe2–Fe2 pairs at 2.98 Å and none at 3.03 Å", "energy_meV_per_magnetic_atom": 126}, {"order": "spins opposed in all of the Fe1–Fe2 pairs at 2.47 Å, none of the Fe1–Fe1 pairs at 2.59 Å, none of the Fe2–Fe2 pairs at 2.98 Å and none at 3.03 Å", "energy_meV_per_magnetic_atom": 335}]}, "structure": {"cell": {"a": 5.167, "b": 8.967, "c": 4.027}, "sites": [["La", "2a", 0, 0, 0], ["Fe", "4f", 0.25, 0.25, 0.5], ["Fe", "4i", 0, 0.3292, 0], ["Si", "2c", 0.5, 0, 0.5]], "relaxed_in": "r²SCAN", "starting_structure": "a guess, made by putting other elements into another crystal's structure, and relaxing or resizing it with learned potentials"}, "ground_state": {"method": "r²SCAN", "program": "dft", "energy_above_hull_meV_per_atom": 144}, "notes_on_the_results": {"notes": ["By their coarse meshes of k-points, the list's energies can be several meV off.", "Spins are parallel out to 2.95 Å, and opposed in all of the Fe2–Fe2 pairs at 3.06 Å and in none of the Fe1–Fe1 pairs at 4.03 Å.", "This is the lowest state found from 17 collinear starts. The list's distances and energies, per Fe, are from rougher runs with fewer k-points, on the structure relaxed from parallel spins. With the two compared states relaxed and with the full k-points, this state lies 17.4 meV per Fe below parallel spins. The list leaves out further states, from +163 up."]}}